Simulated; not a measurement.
{"material": "amorphous SiO₂/largely crystalline HfO₂ with an oxide layer of 50% B and 50% Bi", "family": "dipole layers between amorphous silica and largely crystalline hafnia", "design": {"dopant": "Bi", "codopant": "B", "share": 50}, "added_cations_1e14_per_cm2": {"B": 3.63, "Bi": 3.63}, "method": "Learned potentials made this structure. NEP89 quenched the two films, and PET-MAD relaxed them, and then, with every mass set to 25 u, melted the middle of the stack at 5000 K, held it at 3200 K for 4.5 ps, cooled it to 1400 K in 9 ps and then to 100 K, and relaxed it. r²SCAN at 500 eV (PAW, Γ point, dipole correction) then relaxed it for up to 12 steps, towards 0.12 eV/Å. Atoms tagged 0 stayed where the potentials put them, and those tagged 2 moved as one body. The undoped stacks' and crystalline oxides' values were calculated beforehand in the DFT code, with the same PAW files. A threshold shift is the vacuum step of a blank, which is the same stack with a layer of HfO₂, less this stack's.", "check_against_measurements": "This method missed its check: for six elements, differences between mean shifts were 0.32 V off, where 0.25 was allowed and predicting no change gives 0.44. That supports a large change's direction, and not its size. The other quantities are unchecked. No measured shift was compared for B. No measured shift was compared for Bi.", "limits": "There is no silicon channel, gate metal or fixed charge, and the layer was put at the interface by hand. The potentials have no explicit long-range electrostatics. PET-MAD's energies favour large dipoles more than r²SCAN's do, so it probably exaggerates differences between layers. The slab's free faces can set its gap. The melt's height is fixed by an assumed volume for each oxide, which the added thickness mostly repeats.", "note": "This is one small glass. Its step scatters from glass to glass by 0.6 to 1.2 V, depending on the layer, so only the mean of many is a prediction. A state's shares are as the DFT code divides it among the atoms, and another division would give other shares.", "zero_of_the_shifts": "The blank only adds HfO₂ to HfO₂, which should shift nothing, yet its vacuum step lies 0.26 ± 0.05 V from that of the stack with no layer, for an unknown cause. So the zero of these shifts is unsure by about that much, and those from the blank were mostly more negative than the measured ones.", "threshold_shift_of_all_cells_V": {"mean": -0.601, "standard_error": 0.066, "cells": 128, "mean_from_the_stack_with_no_layer": -0.336}, "r2SCAN": {"vacuum_step_hafnia_less_silica_eV": 0.287, "slab_gap_eV": 1.989, "highest_filled_state_shares": {"O": 0.95, "Si": 0.0, "Hf": 0.05, "Bi": 0.0, "B": 0.0}, "lowest_empty_state_shares": {"O": 0.4, "Si": 0.02, "Hf": 0.0, "Bi": 0.57, "B": 0.01}, "threshold_shift_V": -2.116, "largest_force_left_eV_per_angstrom": 0.43, "dopants": {"B": {"effective_coordination_number": 2.72, "oxygen_bond_angstrom": 1.339, "share_of_its_oxygens_on_Si": 0.3, "share_of_its_oxygens_on_Hf": 0.4}, "Bi": {"effective_coordination_number": 3.03, "oxygen_bond_angstrom": 2.146, "share_of_its_oxygens_on_Si": 0.58, "share_of_its_oxygens_on_Hf": 0.42}}, "Si_O_Si_bridges": 43, "oxygens_on_one_Si": 10, "O_O_bonds": 0}, "structure_from_the_learned_potentials": {"cell_angstrom": [10.5, 10.5, 29.0], "elements": "O O Si O O Si O O O O Si Si O Si O O Si Si Si O Si O O O Si Si O O O O Si Si O O O O Si O O O O O Si O Si Si O Si O O O O Si O O O O O O O O Si O Si Si Si O O Si O O O O O Hf O O O O O O Hf Hf Hf Hf O Hf Hf O O O O O O O Hf O Hf O O O O O O Hf O Hf Hf O O Hf O Hf O O O O O Hf Hf Hf O O Hf O O O Hf O O O Hf Hf O O Hf O O O O Hf Hf O O Bi O Bi O O O O Bi O O O B B B O B O Bi O O", "tags": "10011100110111100111001010010100011010000001010000110001011001111111010121122121211112211111222221211221122211222122111111112222111221221211222211111111111111111111", "positions_angstrom": [[2.232, 5.536, 12.39], [4.109, 6.675, 7.362], [1.584, 4.051, 7.885], [9.169, 9.601, 11.937], [7.152, 5.821, 10.977], [1.789, 2.86, 10.446], [2.352, 7.379, 5.608], [8.678, 5.124, 7.502], [4.559, 1.135, 10.385], [8.834, 3.558, 9.599], [1.629, 8.667, 6.329], [8.281, 5.738, 12.187], [0.34, 8.436, 13.443], [1.881, 8.411, 9.577], [6.729, 10.488, 12.118], [1.655, 8.47, 7.955], [7.398, 9.168, 8.418], [10.281, 8.196, 15.017], [8.108, 0.058, 11.252], [3.046, 2.976, 11.45], [3.836, 0.393, 6.186], [2.869, 3.189, 7.417], [0.631, 6.853, 15.447], [0.127, 3.354, 7.72], [3.051, 6.521, 11.489], [7.943, 5.652, 6.138], [7.91, 9.407, 5.318], [0.653, 8.6, 10.644], [6.96, 10.434, 7.498], [3.06, 9.576, 9.784], [5.672, 6.67, 7.781], [6.789, 10.482, 5.877], [5.194, 10.15, 5.636], [2.078, 1.51, 9.546], [0.274, 9.31, 16.102], [5.534, 3.272, 6.543], [10.176, 8.337, 11.971], [0.074, 8.82, 5.841], [6.182, 8.06, 8.477], [6.534, 6.389, 6.45], [7.602, 4.289, 5.265], [2.514, 9.981, 5.935], [3.943, 3.288, 6.187], [5.066, 2.153, 12.884], [9.007, 8.393, 6.044], [4.691, 2.618, 14.433], [3.984, 0.674, 7.792], [2.973, 6.073, 6.356], [8.116, 2.613, 7.168], [3.692, 1.853, 5.433], [0.372, 2.728, 11.179], [1.784, 4.174, 9.494], [9.042, 3.619, 8.016], [3.614, 4.779, 5.533], [7.008, 1.477, 5.232], [4.632, 6.057, 11.043], [8.846, 6.849, 5.491], [2.502, 6.972, 10.004], [8.909, 4.227, 12.083], [8.65, 8.45, 7.642], [5.913, 5.393, 8.749], [3.414, 0.62, 9.318], [8.508, 1.594, 11.141], [9.284, 3.021, 11.07], [4.581, 2.459, 11.388], [5.831, 5.135, 10.359], [9.384, 6.907, 11.816], [5.545, 3.588, 10.691], [7.038, 2.917, 6.002], [7.696, 9.778, 9.863], [1.665, 5.462, 7.107], [5.95, 8.657, 13.301], [0.532, 5.966, 23.761], [9.327, 4.287, 18.14], [2.736, 4.211, 19.591], [8.172, 7.707, 21.752], [5.452, 0.712, 21.948], [4.287, 4.206, 18.205], [8.216, 2.455, 23.707], [4.072, 9.385, 20.062], [0.526, 2.466, 23.766], [5.374, 9.485, 18.371], [2.694, 7.716, 19.646], [0.127, 5.94, 18.48], [5.293, 6.055, 18.294], [0.525, 9.469, 23.768], [6.924, 4.207, 23.334], [7.974, 7.723, 19.568], [9.303, 0.71, 18.113], [8.684, 8.1, 15.018], [9.405, 7.666, 18.151], [6.828, 5.768, 19.548], [8.172, 4.204, 21.749], [8.216, 9.452, 23.713], [5.451, 4.212, 21.944], [1.674, 7.717, 23.339], [0.202, 0.714, 21.95], [2.616, 0.707, 19.61], [2.922, 7.723, 21.752], [6.808, 2.552, 19.772], [6.549, 7.758, 18.014], [8.172, 0.704, 21.754], [5.451, 7.715, 21.946], [1.57, 2.504, 19.792], [5.311, 2.303, 18.42], [0.199, 7.716, 21.952], [4.336, 2.462, 22.233], [6.922, 7.707, 23.337], [6.817, 9.419, 19.881], [3.453, 7.924, 12.248], [1.672, 0.717, 23.342], [8.221, 5.951, 23.707], [9.587, 2.461, 22.236], [9.365, 2.45, 20.056], [5.775, 2.46, 23.761], [2.968, 9.468, 23.712], [4.031, 0.694, 18.203], [4.063, 2.462, 20.112], [8.068, 4.151, 19.669], [0.057, 9.562, 18.186], [0.136, 2.48, 18.267], [6.239, 5.457, 16.497], [1.46, 7.542, 17.929], [7.963, 0.675, 19.606], [2.923, 4.215, 21.748], [2.973, 5.967, 23.702], [2.97, 2.47, 23.71], [9.589, 5.961, 22.235], [1.288, 0.746, 18.037], [9.318, 9.455, 20.03], [4.094, 6.036, 20.054], [9.585, 9.464, 22.239], [6.921, 0.707, 23.339], [3.271, 5.999, 15.484], [5.779, 5.96, 23.758], [4.34, 5.964, 22.23], [9.331, 5.959, 20.123], [0.201, 4.212, 21.95], [1.517, 9.406, 19.706], [9.673, 1.776, 13.948], [1.677, 4.214, 23.337], [4.335, 9.464, 22.237], [5.774, 9.46, 23.765], [2.922, 0.721, 21.755], [5.22, 8.444, 11.325], [3.205, 3.181, 14.458], [6.815, 7.248, 15.122], [5.263, 9.593, 16.239], [0.025, 2.551, 16.188], [5.768, 3.744, 14.896], [6.54, 3.227, 17.098], [1.88, 4.812, 14.474], [1.538, 5.978, 19.938], [6.54, 0.649, 18.13], [6.533, 0.136, 14.5], [10.069, 2.106, 15.071], [6.198, 4.111, 16.148], [5.501, 0.159, 15.469], [7.528, 5.961, 13.571], [6.455, 9.953, 13.367], [1.357, 4.294, 18.032], [2.558, 7.877, 16.077], [4.015, 7.695, 18.002], [4.766, 1.326, 15.456]]}, "structure_after_r2SCAN": {"cell_angstrom": [10.5, 10.5, 29.0], "elements": "O O Si O O Si O O O O Si Si O Si O O Si Si Si O Si O O O Si Si O O O O Si Si O O O O Si O O O O O Si O Si Si O Si O O O O Si O O O O O O O O Si O Si Si Si O O Si O O O O O Hf O O O O O O Hf Hf Hf Hf O Hf Hf O O O O O O O Hf O Hf O O O O O O Hf O Hf Hf O O Hf O Hf O O O O O Hf Hf Hf O O Hf O O O Hf O O O Hf Hf O O Hf O O O O Hf Hf O O Bi O Bi O O O O Bi O O O B B B O B O Bi O O", "tags": "10011100110111100111001010010100011010000001010000110001011001111111010121122121211112211111222221211221122211222122111111112222111221221211222211111111111111111111", "positions_angstrom": [[2.297, 5.524, 12.35], [4.109, 6.675, 7.362], [1.584, 4.051, 7.885], [9.247, 9.393, 11.906], [7.272, 5.71, 10.825], [1.872, 2.907, 10.461], [2.352, 7.379, 5.608], [8.678, 5.124, 7.502], [4.599, 1.083, 10.382], [8.889, 3.563, 9.598], [1.629, 8.667, 6.329], [8.346, 5.634, 12.051], [0.474, 8.063, 13.294], [1.96, 8.357, 9.548], [6.983, 10.706, 12.027], [1.655, 8.47, 7.955], [7.398, 9.168, 8.418], [10.308, 7.995, 14.842], [8.332, -0.021, 11.187], [3.14, 2.968, 11.45], [3.836, 0.393, 6.186], [2.869, 3.189, 7.417], [0.42, 6.604, 15.47], [0.127, 3.354, 7.72], [3.149, 6.497, 11.486], [7.943, 5.652, 6.138], [7.91, 9.407, 5.318], [0.713, 8.508, 10.559], [6.96, 10.434, 7.498], [3.082, 9.582, 9.769], [5.672, 6.67, 7.781], [6.789, 10.482, 5.877], [5.194, 10.15, 5.636], [2.118, 1.544, 9.555], [0.444, 9.246, 15.641], [5.534, 3.272, 6.543], [10.256, 8.124, 11.853], [0.074, 8.82, 5.841], [6.182, 8.06, 8.477], [6.534, 6.389, 6.45], [7.602, 4.289, 5.265], [2.514, 9.981, 5.935], [3.943, 3.288, 6.187], [5.211, 2.116, 12.813], [9.007, 8.393, 6.044], [5.072, 2.766, 14.323], [3.984, 0.674, 7.792], [2.973, 6.073, 6.356], [8.116, 2.613, 7.168], [3.692, 1.853, 5.433], [0.484, 2.825, 11.219], [1.845, 4.195, 9.477], [9.042, 3.619, 8.016], [3.614, 4.779, 5.533], [7.008, 1.477, 5.232], [4.743, 6.061, 11.086], [8.846, 6.849, 5.491], [2.673, 6.968, 9.955], [8.873, 4.079, 12.08], [8.65, 8.45, 7.642], [5.913, 5.393, 8.749], [3.423, 0.629, 9.316], [8.888, 1.414, 10.802], [9.382, 2.945, 11.04], [4.661, 2.442, 11.347], [5.876, 5.128, 10.349], [9.505, 6.706, 11.594], [5.584, 3.56, 10.615], [7.038, 2.917, 6.002], [7.76, 9.682, 9.864], [1.665, 5.462, 7.107], [5.784, 9.075, 13.15], [0.659, 6.0, 23.161], [9.57, 4.309, 17.507], [2.863, 4.282, 18.924], [8.299, 7.741, 21.152], [5.578, 0.746, 21.347], [4.493, 4.244, 17.585], [8.343, 2.489, 23.106], [4.201, 9.391, 19.523], [0.653, 2.5, 23.166], [5.51, 9.535, 17.922], [2.801, 7.79, 19.104], [0.267, 6.015, 17.679], [5.413, 6.115, 17.775], [0.652, 9.502, 23.167], [7.051, 4.24, 22.734], [8.125, 7.719, 19.001], [9.456, 0.762, 17.518], [8.715, 8.135, 14.744], [9.531, 7.752, 17.582], [6.942, 5.822, 19.0], [8.299, 4.238, 21.148], [8.343, 9.486, 23.112], [5.578, 4.245, 21.344], [1.801, 7.751, 22.738], [0.328, 0.748, 21.35], [2.72, 0.799, 19.061], [3.049, 7.757, 21.151], [6.913, 2.522, 19.32], [6.68, 7.812, 17.434], [8.299, 0.737, 21.154], [5.578, 7.749, 21.346], [1.666, 2.621, 19.116], [5.475, 2.353, 17.91], [0.326, 7.75, 21.351], [4.463, 2.496, 21.633], [7.049, 7.741, 22.737], [6.972, 9.454, 19.336], [3.485, 7.94, 12.215], [1.799, 0.75, 22.741], [8.348, 5.985, 23.107], [9.714, 2.495, 21.635], [9.48, 2.498, 19.408], [5.902, 2.494, 23.161], [3.094, 9.502, 23.111], [4.195, 0.718, 17.762], [4.16, 2.544, 19.507], [8.192, 4.166, 18.993], [0.219, 9.592, 17.72], [0.24, 2.479, 17.62], [6.568, 5.562, 16.07], [1.614, 7.799, 17.408], [8.104, 0.72, 19.031], [3.05, 4.248, 21.148], [3.099, 6.0, 23.102], [3.097, 2.504, 23.11], [9.716, 5.994, 21.635], [1.45, 0.763, 17.448], [9.459, 9.509, 19.453], [4.202, 6.078, 19.45], [9.712, 9.497, 21.638], [7.048, 0.74, 22.738], [3.394, 6.268, 15.247], [5.906, 5.994, 23.158], [4.466, 5.997, 21.629], [9.446, 5.984, 19.454], [0.328, 4.245, 21.35], [1.645, 9.505, 19.256], [9.512, 1.58, 13.454], [1.804, 4.248, 22.736], [4.462, 9.498, 21.636], [5.901, 9.494, 23.164], [3.049, 0.754, 21.154], [5.132, 8.635, 11.232], [3.705, 3.534, 14.414], [6.814, 7.389, 14.833], [5.264, 9.674, 15.812], [0.16, 2.502, 15.5], [6.37, 3.657, 14.673], [7.039, 3.492, 16.982], [2.049, 4.802, 14.597], [1.668, 5.999, 19.179], [6.692, 0.694, 17.541], [6.763, 0.351, 14.386], [10.057, 1.994, 14.487], [6.707, 4.21, 15.877], [5.7, 0.325, 15.301], [7.58, 6.028, 13.374], [6.56, 10.222, 13.226], [1.63, 4.361, 17.186], [2.804, 8.198, 15.654], [4.145, 7.811, 17.454], [5.07, 1.562, 15.45]]}, "run_times": ["melt and quench of 2 cells with the learned potential PET-MAD, 64 runs (164 atoms): 2,165 to 8,249 s each on 4 vCPUs (AMD EPYC, Intel Xeon).", "r²SCAN relaxation, 128 runs (164 atoms): 113 to 926 s each on 16 vCPUs (AMD EPYC, Intel Xeon).", "HSE06 single point, 4 runs (164 atoms): 850 to 1,168 s each on 16 vCPUs (Intel Xeon)."]}